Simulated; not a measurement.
{"formula": "Ce3Am2O10", "space_group": "C2/m", "property": "magnetic ground state among collinear orders", "method": {"name": "r²SCAN", "program": "dft", "known_error": "On compounds of Ce, Yb and the actinides in our tests, it told rightly whether a magnet has a net moment or is an antiferromagnet in 29 of 41, and gave moments to 30 of 43 that have no magnetic order."}, "notes": ["The moments are spins alone, and a site's is that within a sphere whose radius is about 0.4 of its atom's shortest bond.", "A label such as O1 counts that element's sites, in the structure's order.", "The values with spin–orbit coupling rest on a further run, with no atom moved and the spins started along c. All the others leave it out.", "Nearly all the compounds of Am from which the hull is built are copies of like elements' compounds, so a missing competing phase is likelier than usual.", "A partly filled 5f shell has several states in r²SCAN, and a calculation can end in one that is up to 0.1 eV per atom above the lowest, with another gap and another ranking of the magnetic orders. In our tests against measurement, r²SCAN bound trivalent americium too weakly, by about 0.8 eV for each Am atom, and tetravalent by 0.4. So it can make americium divalent where it really isn't.", "The moments on americium are the spins alone, without the orbital moment. In trivalent americium, the usual kind, the orbital moment cancels the spin, so americium may really have no moment.", "r²SCAN puts the filled 5f levels of americium too high and the empty ones too low, so the real gap may be much wider than r²SCAN's, as it was by 1.5 to 2 eV in our tests of three dioxides."], "caution": "Some of these results are doubtful; see the notes after them.", "structure": {"cell": {"a": 12.104, "b": 5.415, "c": 8.585, "beta": 134.96}, "sites": [["Ce", "2a", 0, 0, 0], ["Ce", "4i", 0.4007, 0, 0.6004], ["Am", "4i", 0.2, 0, 0.8], ["O", "4h", 0, 0.2467, 0.5], ["O", "8j", 0.1018, 0.2502, 0.9005], ["O", "8j", 0.2003, 0.2515, 0.2994]], "relaxed_in": "r²SCAN", "starting_structure": "a guess, made by putting other elements into another crystal's structure, with its cell estimated from like compounds, by learned potentials and a fit to DFT's volumes"}, "values": {"magnetic_order": "antiferromagnetic", "kind_of_order_is_decided_in_this_method": false, "net_moment_μB_per_formula_unit": 0.0, "site_moments_μB": {"Am": [4.65, -4.65], "O1": [0.03, -0.03], "O2": [0.03, -0.03], "O3": [0.05, -0.05, 0.0]}, "with_spin_orbit": {"sizes_of_spin_moments_μB": {"Am": 4.43}}, "without_it_on_the_same_k_points": {"sizes_of_spin_moments_μB": {"Am": 4.65}}, "list_of_orders_from_another_structure_or_filling": [{"order": "spins opposed in half of the Am–Am pairs at 3.83 Å, all at 3.88 Å and 2/3 at 5.43 Å", "energy_meV_per_magnetic_atom": -5.7}, {"order": "spins opposed in all of the Am–Am pairs at 3.83 Å, all at 3.88 Å and none at 5.43 Å", "energy_meV_per_magnetic_atom": -5.3}, {"order": "spins opposed in half of the Am–Am pairs at 3.83 Å, all at 3.88 Å and all at 5.43 Å", "energy_meV_per_magnetic_atom": -3.8}, {"order": "spins opposed in none of the Am–Am pairs at 3.83 Å, all at 3.88 Å and none at 5.43 Å", "energy_meV_per_magnetic_atom": -3.7}, {"order": "the ground state's order (spins opposed in all of the Am–Am pairs at 3.83 Å, all at 3.88 Å and 1/3 at 5.43 Å)", "energy_meV_per_magnetic_atom": -3.6}, {"order": "parallel spins", "energy_meV_per_magnetic_atom": 0}]}, "ground_state": {"method": "r²SCAN", "program": "dft", "energy_above_hull_meV_per_atom": 13}, "notes_on_the_results": {"notes": ["By their coarse meshes of k-points, the list's energies can be several meV off.", "The runs in the list of orders had another structure, spin state or filling of the orbitals than the ground state, so their energies don't measure the coupling of its spins.", "The magnetic order is undecided, since the lowest states are too close to rank with confidence. One of them has a net moment of 10.0 μB per formula unit, and the values are for another. Spins are opposed in all of the Am–Am pairs at 3.84 Å and in 1/3 at 5.41 Å. The spins form alternating (001) layers, 2.4 to 3.6 Å apart.", "This is the lowest state found from 12 collinear starts. The list's distances and energies, per Am, are from rougher runs with fewer k-points, on the structure to which parallel spins first relaxed. With the two compared states relaxed and with the full k-points, this state lies 0.8 meV per Am below parallel spins. The order that is lowest in the list ends 1.7 meV per Am above this one. The gap depends on the order: in r²SCAN and on the same k-points, another state, with a net moment of 10.0 μB per formula unit, has a gap that is 0.37 eV narrower. The list leaves out further states, from −0.7 up. In the list, the state at 0 is a metal.", "Parallel spins gain 33 meV per Am by a distortion that changes the crystal's symmetry, to which an opposed order led, and the comparison allows for that. Much of that gain may come from another filling of the f orbitals, and not from the atoms' moves.", "A distortion to a lower symmetry strains the crystal by up to 1.4% and shifts atoms by up to 0.09 Å, which is averaged out in the structure that is given. Before that averaging, Am has 8 O at 2.26 to 2.42 Å."]}}